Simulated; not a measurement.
{"formula": "BiSc3(BO3)4", "space_group": "R32", "property": "elastic stiffness", "method": {"name": "r²SCAN, from the stresses under strains of about 1% with the atoms relaxed, at 0 K", "program": "dft", "known_error": "In our tests of r²SCAN on semiconductors and insulators without moments, the bulk modulus was typically 6% from the measured one (167 crystals), and the shear modulus 4%, mostly too high (57)."}, "notes": ["The constants are the independent ones, in Voigt's notation, with x along a and y in the plane of a and b.", "The first three moduli are a polycrystal's, as Hill's means of Reuss's and Voigt's bounds, and they give the sound speeds and the Debye temperature. The hydrostatic bulk modulus is a single crystal's, in the limit of zero pressure. The minimum conductivity is Cahill's estimate of what vibrations alone would carry in the same solid fully disordered, at high temperature, and isn't the crystal's.", "An elastically stable crystal can still have unstable vibrations.", "The values leave out spin–orbit coupling.", "The remaining notes are on the crystal's structure and ground state.", "With spin–orbit coupling a gap in r²SCAN is usually too narrow, so it needn't be nearer the real one than the gap without."], "structure": {"cell": {"a": 9.813, "c": 7.91}, "sites": [["Bi", "3a", 0, 0, 0], ["Sc", "9d", 0.5478, 0, 0], ["B", "3b", 0, 0, 0.5], ["B", "9e", 0.4525, 0, 0.5], ["O", "9e", 0.5921, 0, 0.5], ["O", "9e", 0.8597, 0, 0.5], ["O", "18f", 0.019, 0.2108, 0.179]], "relaxed_in": "r²SCAN", "starting_structure": "a calculated one from the Alexandria database"}, "values": {"bulk_modulus_GPa": 162, "shear_modulus_GPa": 56.2, "young_modulus_GPa": 151, "poisson_ratio": 0.34, "elastically_stable": true, "elastic_constants_GPa": {"C11": 306, "C12": 153, "C13": 106, "C33": 185, "C44": 48.2, "C14": 27.9}, "density_g_per_cm3": 4.37, "hydrostatic_bulk_modulus_GPa": 154, "bulk_modulus_bounds_GPa": [154, 170], "shear_modulus_bounds_GPa": [49.0, 63.3], "universal_anisotropy_index": 1.6, "bulk_over_shear_modulus": 2.89, "young_moduli_along_x_y_z_GPa": [178, 178, 136], "linear_compressibilities_along_x_y_z_per_TPa": [1.27, 1.27, 3.94], "longitudinal_sound_speed_km_per_s": 7.36, "transverse_sound_speed_km_per_s": 3.58, "mean_sound_speed_km_per_s": 4.03, "debye_temperature_K": 539, "minimum_lattice_thermal_conductivity_W_per_m_K": 1.6}, "ground_state": {"method": "r²SCAN", "program": "dft", "energy_above_hull_meV_per_atom": 0, "magnetic_order": "none"}, "notes_on_the_results": {"notes": ["The remaining notes are on the crystal's structure and ground state.", "Without spin–orbit coupling, a wide gap in r²SCAN of an oxide of Bi is typically within about 10% of the measured edge of absorption."]}, "run_times": {"this_property": ["r²SCAN relaxation in a fixed cell for the elastic constants, 5 runs (20 atoms, 100 k-points): from 10 s (3 steps) to 37 s (6 steps) on 16 vCPUs (AMD EPYC), summing to 2.0 min."]}}